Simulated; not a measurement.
{"formula": "YSc2Ir3", "space_group": "P4/mmm", "property": "relaxed structure and formation energy", "method": {"name": "r²SCAN", "program": "our DFT code", "known_error": "On alloys and other crystals with few anions or none in our tests, it missed measured formation enthalpies by 0.05 eV per atom and volumes by 1.5% on average. Its competing phases and elements may have used any of our builds. Put on one zero, their energies agreed within 0.13 meV per atom in nine of ten, but about one magnetic run in fifty ended in another state."}, "notes": ["A learned potential took the relaxation's first steps, and DFT finished it. No distortion of lower symmetry was looked for, except any that an order of spins or orbitals brings, so the crystal may be unstable against one.", "The values with spin–orbit coupling rest on a further run, with no atom moved. All the others leave it out. In our tests on six compounds, our DFT code and VASP differed by 0.01 eV per atom on average in the coupling's effect on the formation energy.", "The hull is built from a list of measured and predicted phases of these elements, in the same method. Most of those were relaxed by a learned potential and then loosely by DFT, which in a few left the potential's cell as it was.", "In our tests the cohesive energies of 22 transition metals missed by 0.4 eV per atom on average, and a compound carries its elements' errors in proportion.", "The states at the Fermi level are averaged over about 0.1 eV.", "A label such as Ir1 counts that element's sites, in the structure's order.", "The formation energy is relative to hcp Y (ferromagnetic in r²SCAN, unlike the real metal; the moments lower that metal by about 40 meV per Y atom), hcp Sc (ferromagnetic in r²SCAN, unlike the real metal; the moments lower that metal by about 40 meV per Sc atom) and fcc Ir.", "Our list of phases has no other structure of this formula, so none was compared."], "values": {"formation_energy_eV_per_atom": -1.012, "energy_above_hull_meV_per_atom": 24, "cohesive_energy_eV_per_atom": 6.6, "band_gap_eV": 0.0, "states_at_fermi_level_per_eV_per_atom": 0.29, "unenhanced_sommerfeld_coefficient_mJ_per_K2_per_mol_of_atoms": 0.68, "density_g_per_cm3": 11.85, "volume_Å3_per_atom": 17.65, "magnetic_order": "none", "formation_energy_with_spin_orbit_eV_per_atom": -0.991, "band_gap_with_spin_orbit_eV": 0.0, "states_at_fermi_level_with_spin_orbit_per_eV_per_atom": 0.29, "dimensions_of_bonding": 3, "is_polar": false, "nearest_neighbours_Å": {"Sc–Ir": 2.77, "Y–Ir": 2.96}, "neighbours": {"Y": "8 Ir at 2.96 Å, 4 Y at 3.23 Å and 2 Sc at 3.45 Å", "Sc": "8 Ir (4 at 2.77 and 4 at 2.80 Å), 5 Sc (4 at 3.23 and 1 at 3.25 Å) and 1 Y at 3.45 Å", "Ir1": "8 Sc at 2.80 Å and 6 Ir (2 at 3.19 and 4 at 3.23 Å)", "Ir2": "4 Sc at 2.77 Å, 4 Y at 2.96 Å and 5 Ir (1 at 3.19 and 4 at 3.23 Å)"}, "lowest_mixture_of_other_formulas": [{"formula": "ScIr", "space_group": "Pm-3m", "share_of_atoms": 0.667, "formation_energy_eV_per_atom": -1.122, "structure_is_from": "the Materials Project"}, {"formula": "Y4Ir3", "space_group": "R-3m", "share_of_atoms": 0.233, "formation_energy_eV_per_atom": -0.859, "structure_is_from": "Alexandria"}, {"formula": "YIr2", "space_group": "Fd-3m", "share_of_atoms": 0.1, "formation_energy_eV_per_atom": -0.872, "structure_is_from": "the Materials Project"}], "energy_above_that_mixture_meV_per_atom": 24}, "structure": {"cell": {"a": 3.231, "c": 10.139}, "sites": [["Y", "1a", 0, 0, 0], ["Sc", "2g", 0, 0, 0.3399], ["Ir", "1d", 0.5, 0.5, 0.5], ["Ir", "2h", 0.5, 0.5, 0.1854]], "relaxed_in": "r²SCAN", "before_relaxation": {"source": "a calculated one from the Alexandria database", "space_group": "P4/mmm", "cell": {"a": 3.185, "c": 10.578}, "sites": [["Y", "1a", 0, 0, 0], ["Sc", "2g", 0, 0, 0.3402], ["Ir", "1d", 0.5, 0.5, 0.5], ["Ir", "2h", 0.5, 0.5, 0.1857]]}}, "notes_on_the_results": {"notes": ["No lower state came from starting with parallel spins.", "Its electrons could fill whole bands, but these overlap the next by at least 0.76 eV."]}, "run_times": {"relaxation_and_ground_state": ["The learned potential PET-MAD, first guess at the structure, which DFT may not use (6 atoms): 11 s on 4 vCPUs (AMD EPYC).", "Our DFT code, r²SCAN single point, 5 runs (6 atoms): from 7 s (288 k-points, light settings) to 13 s (864 k-points) on 4 vCPUs (AMD EPYC), summing to 53 s.", "Our DFT code, r²SCAN relaxation (6 atoms, 384 k-points, 5 steps): 16 s on 4 vCPUs (AMD EPYC).", "Our DFT code, r²SCAN relaxation (6 atoms, 864 k-points, 4 steps): 9 s on 16 vCPUs (AMD EPYC).", "Our DFT code, r²SCAN single point with band energies (6 atoms, 432 k-points, bands at 207 k-points): 17 s on 4 vCPUs (AMD EPYC).", "Our DFT code, r²SCAN single point with density of states (6 atoms, 243 k-points, 1,944-point k-mesh for the density of states): 12 s on 4 vCPUs (AMD EPYC).", "Our DFT code, r²SCAN+SOC single point with density of states (6 atoms, 243 k-points, 1,944-point k-mesh for the density of states): 14 s on 16 vCPUs (AMD EPYC).", "Together these used 13 vCPU-minutes."]}}